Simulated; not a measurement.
{"film": "amorphous InGaZnO₄ (cooled at 3 K/ps)", "defect": "one added H", "method": "Plane-wave PAW DFT in VASP 6.6.1, with the potentials In_d, Ga_d_GW, Zn, O and H, at 450 eV, in a periodic amorphous cell of about 72 metal atoms, made self-consistent at the one k-point (¼, ¼, ¼). Each run begins with a rough one in PBEsol, which in a charged cell gives a BRMIX warning, as it starts from neutral atoms. Every run is a single point at a structure that r²SCAN relaxed in our DFT code, in a cell that a learned potential had quenched. A defect's structure is a minimum from a search about one site. It needn't be the lowest there, nor its charge the stable one. The cell has one defect for about 100 O, and a uniform background cancels any charge. Its O are matched to the perfect film's by the least movement, which also names any vacant site, and a distance from the defect is from the nearest of that site and its H. r²SCAN and LAK are meta-GGAs, and HSE06 is a screened hybrid. A shift is a core electron's binding energy, as XPS sees it, less its element's mean in the perfect cell. An initial-state shift has no hole, and is that of the depth of r²SCAN's 1s level, for the metals too. A shift with the hole comes from the cost in total energy of taking an electron from one atom's O 1s, In 3d, Ga 2p or Zn 2p shell and out of the cell, while the valence electrons relax, without spin, and the atoms and the other core electrons are held. That cost less the 1s level's depth is set against its mean over eight O, or two atoms of that metal, drawn at random from the perfect cell, and the difference is added to the initial-state shift. A defect's cell is aligned with the perfect one on the levels of the half of the atoms that lie furthest from the defect. The atoms described are any hydroxyl's O, the nearest metal to any H on metal and, where electrons are trapped, the nearby metal or pair of metals whose spheres gain most s electrons in r²SCAN. Beside an H, those must also match the metals that hold the electrons in our DFT code. If that leaves no O or no metal, the most changed one is added, which is that within 4 Å whose 1s level the defect moves most, up or down. In, Ga and Zn count as bonded to O within 2.65, 2.35 and 2.5 Å, and to H within 2.45, 2.2 and 2.25, and H to O within 1.3.", "film's_making": "The film is modelled by 8 cubic, periodic and stoichiometric cells of 168 atoms, with no surface and no hydrogen of their own. A learned potential cooled each from a melt, at 3 K/ps from 1,900 to 700 K, at no pressure. r²SCAN relaxed the cells to zero pressure, though a cube keeps a shear stress of about 1 GPa, and aged them: it put a vacancy (neutral, and +2) or a proton at each O, or a hydride beside each metal atom, relaxed, undid that and relaxed again, and kept any form that was over 0.04 eV lower with no O–O or metal–metal bond. A wider search can still find lower ones. A sputtered or ALD film isn't made so, and its structure may differ.", "known_errors": "An initial-state shift can have the wrong sign beside a defect: in our first 450 or so defects, r²SCAN's hole added 0.4 to 1.0 eV at a hydroxyl, and took 0.3 to 1.0 eV from a metal with trapped electrons, 0.2 ± 0.1 from a hydride's metal and 0.1 ± 0.2 from an O beside a vacancy. Beside a charged defect that was alone, with no free carriers, the shifts would be roughly 0.2 eV higher for each positive charge and lower for each negative one, which can be 100% of them, and that isn't added. The few drawn atoms leave the zero of the shifts with a hole unsure by about 0.04 eV, or 8% of a shift of 0.5 eV. In five defects' cells, a cutoff of 600 eV or four k-points moved r²SCAN's shifts by at most 0.01 eV, or 2% of their mean size. Between gases, such shifts were within about 5% of those of PySCF with all electrons, though each metal had only two or three gases. No larger cell was tried, and no second code has repeated a film.", "lab_check": "Against hydroxyls' measured O 1s shifts in eight crystalline hydroxides and oxyhydroxides, r²SCAN's were 14% (0.16 eV) off on average, mostly too small, which passes our bar of 25%. LAK's and HSE06's were 12% off. In amorphous InGaZnO₄, ZnGa₂O₄ and ZnAl₂O₄, seven separations of O 1s from a metal's line, less the same in that metal's own oxide, were 92% (0.23 eV) off in r²SCAN, which misses that bar, though the sources themselves scatter by 0.1 to 0.3 eV. The shifts of metal–metal bonds in GaSe and InSe had the right sign and were 33% too small, but are too few for a test. No shift at a vacancy or a hydride was checked.", "series": "XPS shifts: added H atoms in amorphous InGaZnO₄ (cooled at 3 K/ps)", "cell": {"name": "cell 4, site 151", "atoms_with_no_defect": "In24 Ga24 Zn24 O96", "side_Å": 12.76, "film's_density_g/cm³": 5.88}, "charge": "−1", "hydrogen_is": "H on metal", "atoms_within_4_Å_of_the_defect_or_described_below,_by_their_numbers_in_this_cell,_xyz_in_Å": "H 168: 0.00 0.00 0.00; Zn 60: -0.34 1.24 1.20; In 22: -1.06 -1.60 0.47; Zn 58: 1.94 -0.30 0.81; O 142: 1.12 -2.08 0.88; O 129: -0.67 -0.42 2.43; O 160: -1.87 -0.82 -1.58; O 151: -0.51 2.56 -0.32; O 118: 1.73 1.58 1.45; O 103: 0.85 0.89 -2.57; Ga 45: 0.65 2.47 -1.72; O 77: 3.13 -0.28 -0.69; O 117: -3.18 1.00 0.41; Ga 27: -2.98 0.73 -1.45; In 6: -0.52 -0.68 -3.31; O 110: 0.93 -2.16 -2.66; Zn 59: 2.59 -1.85 -1.64; In 2: 0.75 -1.98 2.99; O 76: -1.54 2.16 2.57; O 159: -1.03 -3.49 -0.64; O 91: -3.03 -1.88 1.23; O 119: 2.41 -0.52 2.93", "about_this_form": ["This form came from a search for H on metal, which usually isn't the lowest at this charge: in r²SCAN a hydroxyl beside a metal–metal bond is often lower.", "The film doesn't go back once this defect is undone, so its changes include a lasting rearrangement."], "atoms": [{"line": "O 1s of atom 129", "is": "the most changed O within 4 Å", "neighbours_(and_how_many_O_each_metal_has)": "Zn at 2.10 Å (4 O), In at 2.15 Å (6 O), In at 2.18 Å (6 O), In at 2.32 Å (6 O)", "from_the_defect_Å": 2.55, "in_the_perfect_film": "Zn at 1.97 Å (4 O), In at 2.23 Å (6 O), In at 2.26 Å (6 O), In at 2.27 Å (6 O)", "moved_from_there_Å": 0.24, "initial-state_shift_in_r²SCAN_eV": -0.44, "of_which_the_change_from_the_perfect_film_eV": -0.59, "shift_with_the_hole_eV": {"r²SCAN": -0.77, "LAK": -0.78, "HSE06": -0.8}}, {"line": "Zn 2p of atom 60", "is": "the nearest metal to an H on metal", "neighbours": "O at 2.02, 2.04, 2.10 and 2.11 Å; H at 1.76 Å; nearest metal Zn at 2.77 Å", "from_the_defect_Å": 1.76, "in_the_perfect_film": "O at 1.97, 1.97, 2.02 and 2.02 Å; nearest metal Ga at 2.92 Å", "moved_from_there_Å": 0.2, "initial-state_shift_in_r²SCAN_eV": 0.24, "of_which_the_change_from_the_perfect_film_eV": -0.14, "shift_with_the_hole_eV": {"r²SCAN": -0.02, "LAK": -0.05, "HSE06": -0.06}}], "other_atoms_within_4_Å": {"columns": "the atom (and its neighbours), its distance from the defect in Å, its initial-state shift in r²SCAN, and the change in that from the perfect film, in eV", "rows": ["In 22 (6 O and 1 H, was 6 O) 1.98 0.37 0.14", "Zn 58 (4 O and 1 H, was 4 O) 2.12 0.19 -0.12", "O 142 (In3Zn) 2.52 -0.15 -0.28", "O 160 (In3Ga, was In2Ga) 2.59 0.09 0.04", "O 151 (Ga2Zn) 2.63 0.14 -0.31", "O 118 (GaZn3) 2.75 0.17 -0.13", "O 103 (InGaZn) 2.85 -0.27 0.09", "Ga 45 (4 O) 3.08 0.17 0.00", "O 77 (InZn3) 3.22 0.34 -0.03", "O 117 (Ga2Zn) 3.36 0.04 0.02", "Ga 27 (4 O) 3.39 0.13 0.12", "In 6 (6 O) 3.42 -0.23 -0.07", "O 110 (In2Zn2) 3.55 -0.23 -0.03", "Zn 59 (4 O) 3.58 0.09 0.01", "In 2 (6 O) 3.66 -0.14 -0.28", "O 76 (InGaZn2) 3.69 0.19 -0.01", "O 159 (In3Zn) 3.69 0.30 -0.14", "O 91 (In2Ga) 3.77 -0.20 -0.01", "O 119 (In2GaZn) 3.83 0.19 -0.17"]}, "initial-state_shifts_in_r²SCAN_of_the_cell's_96_O": {"mean_change_from_the_perfect_film_of_the_13_within_4_Å_eV": -0.12, "greatest_eV": {"here": 0.99, "at_the_same_sites_in_the_perfect_film": 0.93}, "number_over_+0.8_eV": {"here": 3, "at_the_same_sites_in_the_perfect_film": 2}}, "rough_addition_to_the_shifts_beside_the_defect_if_it_were_alone,_with_no_background_or_free_carriers,_as_a_point_charge_in_the_film's_calculated_static_permittivity_eV": -0.2, "mean_seconds_for_one_hole_on_16_vCPUs,_with_the_last_two_starting_from_r²SCAN's_orbitals": {"the start in PBEsol": 254, "r²SCAN": 440, "LAK": 458, "HSE06": 2588}, "run_times": ["r²SCAN ground state, with core levels and field gradients, in VASP, 2 runs (168 to 169 atoms): 674 to 926 s each on 16 vCPUs (AMD EPYC, Intel Xeon).", "single points with a core hole in r²SCAN, then LAK, then HSE06, in VASP, 2 runs (169 atoms): 2,821 to 4,661 s each on 16 vCPUs (Intel Xeon).", "LAK ground state, with core levels and field gradients, in VASP (169 atoms): 1,145 s on 16 vCPUs (AMD EPYC).", "HSE06 ground state, with core levels and field gradients, in VASP (169 atoms): 2,043 s on 16 vCPUs (Intel Xeon)."]}